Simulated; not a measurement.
{"formula": "Tl2AlF5", "space_group": "Cmcm", "property": "lattice thermal conductivity", "of": {"temperature_K": 600}, "method": {"name": "the phonons' Boltzmann equation with three-phonon, four-phonon and isotope scattering, and wave-like tunnelling between branches, on forces from r²SCAN", "program": "The DFT code, phono3py 4.13 and FourPhonon 1.3, with our own scripts for the force constants", "known_error": "In our tests near 300 K, some in PBEsol, crystals that were too anharmonic for this method or had imaginary modes came out at 0.3 to 4 times the measured value."}, "notes": ["The crystal is taken as perfectly ordered, and any mixing of its elements on one kind of site, as in a solid solution, would usually lower the conductivity, and greatly if their masses differ widely.", "An element's sites are numbered in the order in which the structure lists them.", "Wavevectors q are in the reciprocal axes of the conventional cell.", "The vibrations are calculated without spin–orbit coupling, which can shift them with such heavy atoms.", "The remaining notes are on the crystal's structure and ground state.", "Without spin–orbit coupling, the gap in r²SCAN of a halide of Tl or Pb is typically about 10% too narrow.", "With spin–orbit coupling a gap in r²SCAN is usually too narrow, so it needn't be nearer the real one than the gap without."], "caution": "Some of these results are doubtful; see the notes after them.", "structure": {"cell": {"a": 8.831, "b": 8.832, "c": 7.456}, "sites": [["Tl", "8g", 0.2494, 0.2521, 0.25], ["Al", "4a", 0, 0, 0], ["F", "4c", 0, 0.0043, 0.25], ["F", "8e", 0.203, 0, 0], ["F", "8f", 0, 0.203, 0.5049]], "relaxed_in": "r²SCAN", "starting_structure": "a calculated one from the Materials Project"}, "values": {"conductivity_W_per_m_K": null}, "ground_state": {"method": "r²SCAN", "program": "dft", "energy_above_hull_meV_per_atom": 12, "magnetic_order": "none"}, "notes_on_the_results": {"notes": ["The conductivity isn't settled, since at 600 K the calculated widths of its phonons are on average 43.4% of their frequencies, counting none as over 100%, and we trust this perturbation theory only up to 8%. Without four-phonon scattering, whose calculated rates are unsure once they are so high, the mean width would be 16.1%. The fitted force constants give no imaginary phonon.", "The solution itself came to 0.68 W/(m K), as a mean over directions. That and the figures below may be far off, and count as no values. In our tests, crystals that were too anharmonic mostly came out at 0.4 to 0.9 times their measured conductivities, but CuI at 4 times. The force constants were fitted to the forces in 86 randomly displaced supercells, with Born charges found by perturbation theory with r²SCAN.", "By direction, the solution came to 0.45 W/(m K) along a, 0.46 along b and 1.13 along c.", "The heat capacity is 2.18 MJ/(m³ K). In displacements as large as classical thermal motion's, the cubic forces are 25% of the harmonic ones. The strongest bonds set that figure, which says little of a loosely held atom. Over all the modes, most of which carry little heat, the phonons' widths are on average 43.4% of their frequencies, and would be 16.1% without four-phonon scattering. Four-phonon collisions make 52% of the scattering of those that carry the heat.", "Half of the heat is carried by phonons below 321 cm⁻¹, and nine tenths below 478, in a spectrum that reaches 659. Half is carried by free paths of over 0.48 nm, in modes that hold 9.4% of the heat capacity. Half is carried by phonons that are faster than 2.4 km/s, and half by those that live longer than 0.20 ps. These medians follow whichever modes still carry the heat, so more scattering can raise them. Those figures are of the mean over directions. In the worst one, half of the heat is carried by modes that hold 3.4% of the heat capacity, and the carriers' velocities have a median component that way of 0.89 km/s, and their lifetimes a median of 0.30 ps. In the best, those are 6.5%, 2.6 km/s and 0.19 ps.", "By frequency, in steps of 100 cm⁻¹ from zero, the shares of the heat are 16, 10, 18, 29, 20 and 4%, with 2% above 600. By branch, counted from the lowest at each wavevector, the first 6 carry 2, 2, 1, 2, 1 and 3%, and the other 42 together 88%.", "These are the 8 modes with the largest shares of the heat on this mesh of 350 wavevectors, each with its number of equivalent wavevectors, its frequency, speed and lifetime, and their joint share: branch 39 at q = (1/5, 2/5, 3/7), ×8, 413 cm⁻¹, 4.8 km/s, 0.30 ps, 0.9%; branch 39 at q = (2/5, 1/5, 3/7), ×8, 413 cm⁻¹, 4.8 km/s, 0.28 ps, 0.9%; branch 39 at q = (2/5, 2/5, 3/7), ×8, 407 cm⁻¹, 5.3 km/s, 0.22 ps, 0.8%; branch 6 at q = (0, 0, 1/7), ×2, 24 cm⁻¹, 3.3 km/s, 1.5 ps, 0.8%; branch 39 at q = (4/5, 1/5, 3/7), ×8, 397 cm⁻¹, 5.3 km/s, 0.20 ps, 0.7%; branch 39 at q = (3/5, 2/5, 3/7), ×8, 403 cm⁻¹, 5.6 km/s, 0.15 ps, 0.6%; branch 39 at q = (3/5, 1/5, 3/7), ×8, 403 cm⁻¹, 5.1 km/s, 0.18 ps, 0.6%; branch 39 at q = (1/5, 3/5, 3/7), ×8, 403 cm⁻¹, 5.2 km/s, 0.17 ps, 0.6%. The modes nearest Γ also stand for the longer waves that the mesh misses, so their shares, and those of the lowest frequencies, depend on the mesh. The four-phonon rates are sampled at random, so the lifetime and share of a mode that is scattered mostly that way can be far off.", "It would be 55% higher without four-phonon scattering, the same with one isotope of each element, and the same by relaxation times, which treat every collision as resisting the flow. Tunnelling between modes gives 63% of it, or 0.43 W/(m K), which is left out of the shares of the heat above. In grains of 100 nm, whose walls scatter every phonon, it is 0.68 W/(m K), or 100% as much. That includes 0.43 W/(m K) of tunnelling, which was calculated again with the walls' scattering added to the modes' widths. Of the heat in those grains, tunnelling aside, half is carried below 321 cm⁻¹ and nine tenths below 478, and the lowest three branches carry 5%. With tunnelling, the conductivity within such a grain is 0.45 W/(m K) along a, 0.46 along b and 1.13 along c. Tunnelling isn't calculated again for the mean values without four-phonon scattering and with one isotope of each element, but is held at 0.43 W/(m K).", "By the fitted force constants, the lowest optical mode at Γ is 8 cm⁻¹, moving the atoms mostly along a, with 81% of its kinetic energy on Tl and 19% on F (12% on F2); and the lowest mode of the waves that double the cell, at the zone-boundary point q = (1, 0, 0), is 4 cm⁻¹, with 90% of its kinetic energy on Tl. Under 40 cm⁻¹ the fit can be off by tens of cm⁻¹, and can hide a weak instability. A mode can be low because its atoms are heavy, so these shares needn't show which atom is held most loosely.", "At 600 K its phonons are strongly damped. Heat then also shifts their frequencies, which is left out, and can change the value by a third or more.", "Its harmonic spectrum, by frozen waves, leaves it unsettled whether any mode is imaginary. The lowest came out at 7i cm⁻¹ at the zone-boundary point q = (1, 0, 0).", "The remaining notes are on the crystal's structure and ground state.", "The crystal's structure is within 0.1 Å of space group P4/mmm."]}, "run_times": {"this_property": ["Drawing of randomly displaced supercells: 2 s on 4 vCPUs (AMD EPYC).", "r²SCAN single point, 82 runs: from 5 s (64 atoms, 4 k-points) to 19 s (80 atoms, 4 k-points) on 16 vCPUs, summing to 14 min.", "r²SCAN single point, 8 runs: from 15 s (48 atoms, 4 k-points) to 23 s (80 atoms, 2 k-points) on 4 vCPUs (AMD EPYC), summing to 2.3 min.", "r²SCAN DFPT permittivity and Born charges with their ground state (16 atoms, 32 k-points, further k-points of its own for the field's response): 15 s on 16 vCPUs (AMD EPYC).", "phono3py and FourPhonon, phonon Boltzmann transport with three-phonon scattering and randomly sampled four-phonon processes, after a fit of force constants to given forces (16 atoms, 350 three-phonon q-points): 3.8 min on 16 vCPUs (AMD EPYC).", "Together these used 5.1 vCPU-hours."]}}